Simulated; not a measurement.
{"material": "amorphous Zn₅₈Ga₃₂Si₁₀ oxide", "family": "amorphous oxide semiconductors", "design": {"base": "Zn", "second": "Si", "second_percent": 10, "third": "Ga", "third_percent": 32, "fourth": null, "fourth_percent": 0}, "nominal_atomic_percent": {"Ga": 14.16, "O": 55.75, "Si": 4.42, "Zn": 25.66}, "method": "The learned potential PET-MAD-S 1.6 cooled 6 melts of about 99 atoms (starting temperature 2900 to 3200 K) at 65 to 70 K/ps, with its pressure corrected to DFT's, to 45% of their starting temperature, and then to 300 K in a few ps. r²SCAN+rVV10 then relaxed each glass's atoms and volume at 0 K. Springs kept the hot anions from pairing. So fast a quench leaves more disorder than a real glass has, and the composition may really crystallise or unmix. VASP then calculated the cells in r²SCAN+rVV10 at one k-point, without spin. A cell counts as relaxed if no force is over 0.15 eV/Å. A learned potential proposes how the ions follow a strain or a field, and directions in which it slides are pinned. That can leave one cell's modulus a fifth too high. The moduli are Voigt's averages, an upper bound. Neighbours are counted within 1.32 times the cation's usual distance to its three nearest anions, and their means are over the cations. The mean bond length averages each kind of bond's median. The formation energy is from the elements' crystals and molecules, whose runs had their own cutoff and k-meshes, with no correction. The electrons' responses are plain r²SCAN's. ε∞ is from our DFT code, by perturbation theory on a 3×3×3 mesh, with the cells as VASP had relaxed them. The ions' part of κ is VASP's, with Born charges from a finite field at one k-point. The spectrum is VASP's, of independent electrons on a 3×3×3 mesh, with the empty bands raised by HSE06's shift. Tauc's line is fitted where α is 30,000 to 200,000 per cm, and no gap is given where it ends well below the cells' lowest transitions. The index is at 633 nm, from our DFT code's ε∞, with that spectrum's dispersion.", "check_against_measurements": {"summary": "Against measurements on dense films and bulk glasses of oxides and oxynitrides, this method's mean error, and its root-mean-square error in a change, were: density 1% low and 5% (45 cases); Young's modulus 18% low and 21% (29 cases); index 1% high and 3% (34 cases); dielectric constant κ 3% low and 37% (76 cases); Tauc gap 13% low and 23% (31 cases, and 1 with no value). Over amorphous materials of all sorts, they were 1% high and 2% for 50 bond lengths, and 1% high and 13% for 53 coordination numbers. No formation energy or thermal conductivity was compared. Those cases had ε∞ from VASP's finite field at one k-point, so the index and κ with our DFT code's ε∞ haven't been compared with measurements.", "properties": {"density": {"bar": "met", "least_change_taken_as_resolved": "12%"}, "Young's modulus": {"bar": "missed, with an error in a change of 21% (23% among films), against a bar of 11% and 64% for predicting no change", "least_change_taken_as_resolved": "26%"}, "refractive index": {"bar": "missed, with an error in a change of 4.1% among films, against a bar of 3.5% and 19% for predicting no change", "least_change_taken_as_resolved": "7%"}, "dielectric constant κ": {"bar": "missed, with an error in a change of 37% (45% among films), against a bar of 15% and 90% for predicting no change", "least_change_taken_as_resolved": "57%"}, "mean bond length": {"bar": "missed, with an error in a change of 2.7% among films, against a bar of 2% and 22% for predicting no change", "least_change_taken_as_resolved": "4%"}, "mean coordination number": {"bar": "missed, with an error in a change of 13% (15% among films), against a bar of 10% and 69% for predicting no change", "least_change_taken_as_resolved": "17%"}}}, "density_g_per_cm3": {"mean": 5.006, "standard_error": 0.036, "cells": 6}, "youngs_modulus_gpa": {"mean": 92.828, "standard_error": 3.444, "cells": 6}, "refractive_index": {"mean": 1.917, "standard_error": 0.006, "cells": 4}, "static_dielectric_constant": {"mean": 10.752, "standard_error": 0.291, "cells": 4}, "mean_coordination": {"mean": 4.294, "standard_error": 0.035, "cells": 6}, "mean_bond_length_angstrom": {"mean": 1.919, "standard_error": 0.003, "cells": 6}, "formation_energy_ev_per_atom": {"mean": -1.898, "standard_error": 0.007, "cells": 6}, "reuss_lower_bound_on_youngs_modulus_gpa": 86.134, "neighbours": {"Ga": {"O": {"number": 4.381, "median_distance_angstrom": 1.872}}, "O": {"Ga": {"number": 1.115, "median_distance_angstrom": 1.872}, "Si": {"number": 0.315, "median_distance_angstrom": 1.633}, "Zn": {"number": 1.979, "median_distance_angstrom": 1.991}}, "Si": {"O": {"number": 4.0, "median_distance_angstrom": 1.633}}, "Zn": {"O": {"number": 4.296, "median_distance_angstrom": 1.991}}}, "notes_on_the_results": {"remarks": ["HSE06's highest filled and lowest empty levels at Γ, which may be a defect's, lie 3.21, 3.18, 3.16, 3.11 eV apart in the cells. It puts the six levels on each side of the gap 1.32 eV further apart, on average, than r²SCAN does.", "No Tauc gap is given, since the fitted line ends below the cells' lowest transitions.", "The cells' own indices are 1.911, 1.903, 1.927, 1.927, and those cells' mean density is 4.978 g/cm³."]}, "run_times": ["r²SCAN response to a field in our DFT code, 4 runs (97 to 102 atoms): 25 to 28 s each on one H100."]}